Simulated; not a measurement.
{"series": "infrared bands: dissociative adsorption, as the face changes (reaction: SnH₄(g) → SnH₃* + H*; crystal: Si; cover of the other sites: none)", "what_changes": "the face", "about": "These values are gathered from the members' own records, and the series may have further members that aren't given here. A pair of members is compared in the methods that have both. The methods disagree on it if two put it in opposite orders, each by more than any stated margin, and it's otherwise too close to tell if one is within that margin. Signs are counted likewise. A percentage is null where the mean size is within the margin. Agreement between methods doesn't show that they're right.", "quantities": [{"quantity": "the harmonic wavenumber of the mean A–H stretch of AH, after the step, in cm⁻¹", "methods_and_checks": ["Plane-wave PAW DFT on slabs in VASP 6.6.1, with each method's force constants at its own minimum, for the atoms around the named group alone. In the quantity's name, M stands for an added group's central atom, A for one of the face's own atoms other than C, N, O or a chalcogen, and Hal for a halogen. A mean is over r²SCAN+rVV10's modes of that motion, by our code's assignment, whatever their phase or intensity, so neither it nor a highest mode need be where a member's band peaks. The other methods' modes are matched to those. Anharmonicity, which these values lack, lowers a stretch of H by about 4%, or more if it's hydrogen-bonded. Against 31 measured bands of groups on semiconductors, r²SCAN+rVV10's wavenumbers (with anharmonicity for stretches of H, and otherwise harmonic) are a median 0.6% off, or 12 cm⁻¹, with 12 too high. 30 are within 6%, and the worst is 7% off. Of 23 differences of 20 cm⁻¹ or more between like bands, 23 have the right sign, and their median error is 30%. That passed our marks, which were a median of 2.5%, nine in ten within 6%, four signs in five, and differences to 50%."], "members": [{"member": "(001)-2×1, at the two atoms of one dimer (bare Si and bare Si)", "note": "Here it's the mean Si–H stretch of SiH on three Si.", "r²SCAN+rVV10": 2160.0, "rev-vdW-DF2": 2078.0, "PBEsol": 2089.0}, {"member": "(111)-2×2 with adatoms, at an adatom and the nearest rest atom (bare Si and bare Si)", "note": "Here it's the mean Si–H stretch of SiH on four Si.", "r²SCAN+rVV10": 2119.0, "rev-vdW-DF2": 2042.0, "PBEsol": 2050.0}], "agreement": {"margin": 10.0, "all methods": {"on_each_member's_sign": {"agree": 2, "disagree": 0}, "on_each_pair's_order": {"agree": 1, "disagree": 0}}, "rev-vdW-DF2 against r²SCAN+rVV10": {"on_each_member's_sign": {"agree": 2, "disagree": 0}, "on_each_pair's_order": {"agree": 1, "disagree": 0}, "mean_difference": -79.5, "mean_absolute_difference_as_percent_of_the_mean_size": 3.7, "mean_absolute_difference_in_changes_between_members_as_percent_of_their_mean_size": 12.2}, "PBEsol against r²SCAN+rVV10": {"on_each_member's_sign": {"agree": 2, "disagree": 0}, "on_each_pair's_order": {"agree": 1, "disagree": 0}, "mean_difference": -70.0, "mean_absolute_difference_as_percent_of_the_mean_size": 3.3, "mean_absolute_difference_in_changes_between_members_as_percent_of_their_mean_size": 4.9}}}, {"quantity": "the harmonic wavenumber of the mean M–H stretch of MH₃, after the step, in cm⁻¹", "methods_and_checks": ["Plane-wave PAW DFT on slabs in VASP 6.6.1, with each method's force constants at its own minimum, for the atoms around the named group alone. In the quantity's name, M stands for an added group's central atom, A for one of the face's own atoms other than C, N, O or a chalcogen, and Hal for a halogen. A mean is over r²SCAN+rVV10's modes of that motion, by our code's assignment, whatever their phase or intensity, so neither it nor a highest mode need be where a member's band peaks. The other methods' modes are matched to those. Anharmonicity, which these values lack, lowers a stretch of H by about 4%, or more if it's hydrogen-bonded. Against 31 measured bands of groups on semiconductors, r²SCAN+rVV10's wavenumbers (with anharmonicity for stretches of H, and otherwise harmonic) are a median 0.6% off, or 12 cm⁻¹, with 12 too high. 30 are within 6%, and the worst is 7% off. Of 23 differences of 20 cm⁻¹ or more between like bands, 23 have the right sign, and their median error is 30%. That passed our marks, which were a median of 2.5%, nine in ten within 6%, four signs in five, and differences to 50%."], "members": [{"member": "(001)-2×1, at the two atoms of one dimer (bare Si and bare Si)", "note": "Here it's the mean Sn–H stretch of SnH₃ on Si.", "r²SCAN+rVV10": 1896.0, "rev-vdW-DF2": 1818.0, "PBEsol": 1854.0}, {"member": "(111)-2×2 with adatoms, at an adatom and the nearest rest atom (bare Si and bare Si)", "note": "Here it's the mean Sn–H stretch of SnH₃ on Si.", "r²SCAN+rVV10": 1901.0, "rev-vdW-DF2": 1825.0, "PBEsol": 1859.0}], "agreement": {"margin": 10.0, "all methods": {"on_each_member's_sign": {"agree": 2, "disagree": 0}, "on_each_pair's_order": {"agree": 0, "disagree": 0, "too_close_to_tell": 1}}, "rev-vdW-DF2 against r²SCAN+rVV10": {"on_each_member's_sign": {"agree": 2, "disagree": 0}, "on_each_pair's_order": {"agree": 0, "disagree": 0, "too_close_to_tell": 1}, "mean_difference": -77.0, "mean_absolute_difference_as_percent_of_the_mean_size": 4.1, "mean_absolute_difference_in_changes_between_members_as_percent_of_their_mean_size": null}, "PBEsol against r²SCAN+rVV10": {"on_each_member's_sign": {"agree": 2, "disagree": 0}, "on_each_pair's_order": {"agree": 0, "disagree": 0, "too_close_to_tell": 1}, "mean_difference": -42.0, "mean_absolute_difference_as_percent_of_the_mean_size": 2.2, "mean_absolute_difference_in_changes_between_members_as_percent_of_their_mean_size": null}}}, {"quantity": "the harmonic wavenumber of the mean umbrella of MH₃, after the step, in cm⁻¹", "methods_and_checks": ["Plane-wave PAW DFT on slabs in VASP 6.6.1, with each method's force constants at its own minimum, for the atoms around the named group alone. In the quantity's name, M stands for an added group's central atom, A for one of the face's own atoms other than C, N, O or a chalcogen, and Hal for a halogen. A mean is over r²SCAN+rVV10's modes of that motion, by our code's assignment, whatever their phase or intensity, so neither it nor a highest mode need be where a member's band peaks. The other methods' modes are matched to those. Anharmonicity, which these values lack, lowers a stretch of H by about 4%, or more if it's hydrogen-bonded. Against 31 measured bands of groups on semiconductors, r²SCAN+rVV10's wavenumbers (with anharmonicity for stretches of H, and otherwise harmonic) are a median 0.6% off, or 12 cm⁻¹, with 12 too high. 30 are within 6%, and the worst is 7% off. Of 23 differences of 20 cm⁻¹ or more between like bands, 23 have the right sign, and their median error is 30%. That passed our marks, which were a median of 2.5%, nine in ten within 6%, four signs in five, and differences to 50%."], "members": [{"member": "(001)-2×1, at the two atoms of one dimer (bare Si and bare Si)", "note": "Here it's the mean umbrella of SnH₃ on Si.", "r²SCAN+rVV10": 645.0, "rev-vdW-DF2": 619.0, "PBEsol": 616.0}, {"member": "(111)-2×2 with adatoms, at an adatom and the nearest rest atom (bare Si and bare Si)", "note": "Here it's the mean umbrella of SnH₃ on Si.", "r²SCAN+rVV10": 651.0, "rev-vdW-DF2": 623.0, "PBEsol": 618.0}], "agreement": {"margin": 10.0, "all methods": {"on_each_member's_sign": {"agree": 2, "disagree": 0}, "on_each_pair's_order": {"agree": 0, "disagree": 0, "too_close_to_tell": 1}}, "rev-vdW-DF2 against r²SCAN+rVV10": {"on_each_member's_sign": {"agree": 2, "disagree": 0}, "on_each_pair's_order": {"agree": 0, "disagree": 0, "too_close_to_tell": 1}, "mean_difference": -27.0, "mean_absolute_difference_as_percent_of_the_mean_size": 4.2, "mean_absolute_difference_in_changes_between_members_as_percent_of_their_mean_size": null}, "PBEsol against r²SCAN+rVV10": {"on_each_member's_sign": {"agree": 2, "disagree": 0}, "on_each_pair's_order": {"agree": 0, "disagree": 0, "too_close_to_tell": 1}, "mean_difference": -31.0, "mean_absolute_difference_as_percent_of_the_mean_size": 4.8, "mean_absolute_difference_in_changes_between_members_as_percent_of_their_mean_size": null}}}]}